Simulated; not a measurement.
{"formula": "RbWO(P2O7)", "space_group": "P2_1/c", "property": "dielectric response", "method": {"name": "r²SCAN+U (U = 3 eV on W) finite displacements for the vibrations and the Born charges, by forces and Berry phases, and HSE06 perturbation theory for the electronic permittivity, at 0 K, in its magnetic order", "program": "dft", "known_error": "In our tests of this method on magnetic insulators in which HSE06 gave a value, most of them with a U, the electronic permittivity was typically 5% from the measured one (12 crystals, whose mean errors reached 10%), and the static one typically 7% (15, many measured at room temperature, whose mean errors reached 21%), but no tested crystal had a moment on a 4d or 5d metal."}, "notes": ["Perturbation theory here doesn't take r²SCAN with spin, so the electronic permittivity is HSE06's, on the same structure.", "The indices and the reflectance, at normal incidence, hold well below the gap and above the vibrations, and the polarisability is by Clausius and Mossotti's relation. A single permittivity is a mean over directions, and the single index and the reflectance follow from the mean electronic permittivity. The principal indices are listed lowest first, and the birefringence is their spread.", "Tensors have x along a and y in the plane of a and b, and a Born tensor is that of the atom at its site's listed position, with a row for each direction of the field. An element's sites are numbered in the structure's order.", "The listed frequencies are harmonic, at Γ and transverse, with each degenerate set given once. Stability away from Γ wasn't calculated.", "The values leave out spin–orbit coupling.", "The remaining notes are on the crystal's structure and ground state.", "The gap in r²SCAN+U may be too narrow, but a U on Mo or W can also open a gap in a crystal that is really a metal.", "The magnetic orders were compared without spin–orbit coupling, which is strong on W, and can change which is lowest.", "r²SCAN+U can choose the wrong magnetic order, or give one to a crystal that really has none.", "A U can give moments to a compound with one d electron that really has none, as it does the metal SrVO₃, and VO₂, whose ions really pair."], "caution": "The crystal's structure or ground state is in some doubt; see the notes after the results.", "values": {"static_permittivity": 6.81, "electronic_permittivity": 2.67, "ionic_permittivity": 4.14, "refractive_index": 1.63, "principal_refractive_indices": [1.618, 1.625, 1.659], "birefringence": 0.042, "reflectance_below_the_gap": 0.058, "electronic_polarisability_Å3_per_formula_unit": 15.3, "static_permittivity_tensor": [[7.38, 0, 0.42], [0, 6.31, 0], [0.42, 0, 6.73]], "electronic_permittivity_tensor": [[2.75, 0, -0.03], [0, 2.64, 0], [-0.03, 0, 2.62]], "born_charges_e": [{"site": "Rb", "mean": 1.33, "tensor": [[1.21, 0.02, -0.04], [0.01, 1.35, 0.16], [-0.07, 0.08, 1.42]]}, {"site": "W", "mean": 5.05, "tensor": [[5.58, 0.4, 0.17], [-0.41, 4.76, 0.26], [-0.39, 0.26, 4.79]]}, {"site": "P1", "mean": 3.88, "tensor": [[4.33, -0.45, -0.27], [0.48, 3.95, 0.99], [0.19, 0.2, 3.35]]}, {"site": "P2", "mean": 4.14, "tensor": [[4.13, -0.61, -0.36], [0.47, 4.06, 0.06], [0.24, -0.39, 4.22]]}, {"site": "O1", "mean": -1.91, "tensor": [[-2.7, 1.58, 0.05], [1.24, -2.14, -0.09], [0.15, -0.15, -0.9]]}, {"site": "O2", "mean": -1.93, "tensor": [[-1.03, 0.02, -0.06], [-0.01, -2.13, 1.37], [-0.1, 0.98, -2.64]]}, {"site": "O3", "mean": -1.53, "tensor": [[-1.31, -0.01, 0.09], [-0.13, -1.85, 0.3], [0.06, 0.33, -1.44]]}, {"site": "O4", "mean": -1.85, "tensor": [[-2.59, 1.15, -0.28], [1.18, -1.93, 0.27], [-0.24, 0.14, -1.04]]}, {"site": "O5", "mean": -1.91, "tensor": [[-2.73, -1.53, 0.43], [-1.19, -1.93, 0.34], [0.19, 0.2, -1.07]]}, {"site": "O6", "mean": -1.92, "tensor": [[-1.14, -0.01, 0.02], [-0.07, -1.2, -0.47], [-0.06, -0.31, -3.41]]}, {"site": "O7", "mean": -1.92, "tensor": [[-2.72, 1.31, 0.02], [1.31, -2.15, 0.01], [-0.23, 0.1, -0.9]]}, {"site": "O8", "mean": -1.41, "tensor": [[-1.03, 0.04, 0.22], [-0.05, -0.81, 0.05], [0.25, -0.02, -2.39]]}], "infrared_active_frequencies_cm-1": [49, 55, 60, 61, 67, 77, 85, 92, 93, 110, 136, 139, 150, 153, 159, 188, 191, 198, 203, 211, 217, 231, 236, 246, 253, 260, 267, 281, 301, 304, 318, 334, 340, 350, 362, 383, 390, 404, 408, 458, 462, 496, 502, 518, 520, 574, 574, 608, 618, 621, 621, 736, 746, 916, 936, 971, 973, 1016, 1020, 1050, 1051, 1070, 1072, 1111, 1111, 1196, 1208, 1261, 1273], "permittivity_that_each_adds": [0.01, 0.01, 0.01, 0.52, 0.04, 0.05, 0.14, 0.0, 0.15, 0.11, 0.02, 0.08, 0.02, 0.28, 0.02, 0.16, 0.0, 0.02, 0.12, 0.0, 0.05, 0.25, 0.18, 0.0, 0.26, 0.16, 0.0, 0.0, 0.05, 0.01, 0.23, 0.02, 0.05, 0.02, 0.0, 0.0, 0.01, 0.03, 0.01, 0.04, 0.0, 0.04, 0.07, 0.1, 0.0, 0.0, 0.01, 0.02, 0.0, 0.01, 0.0, 0.01, 0.01, 0.14, 0.12, 0.06, 0.01, 0.0, 0.21, 0.01, 0.03, 0.0, 0.0, 0.03, 0.0, 0.0, 0.06, 0.0, 0.03], "other_optical_frequencies_cm-1": [26, 50, 57, 59, 67, 69, 76, 80, 83, 92, 92, 94, 108, 115, 131, 134, 148, 153, 163, 164, 186, 190, 201, 209, 225, 225, 237, 245, 255, 256, 295, 296, 303, 318, 349, 362, 373, 381, 384, 399, 402, 416, 460, 466, 509, 511, 523, 538, 570, 576, 610, 611, 621, 624, 739, 745, 911, 951, 974, 1016, 1020, 1034, 1051, 1058, 1072, 1086, 1115, 1128, 1139, 1142, 1242, 1271], "highest_polar_longitudinal_frequency_cm-1": 1300}, "structure": {"cell": {"a": 5.105, "b": 11.981, "c": 12.77, "beta": 112.93}, "sites": [["Rb", "4e", 0.2041, 0.1229, 0.4646], ["W", "4e", 0.4142, 0.1059, 0.174], ["P", "4e", 0.1023, 0.7064, 0.8336], ["P", "4e", 0.1189, 0.0721, 0.8744], ["O", "4e", 0.0625, 0.2012, 0.1363], ["O", "4e", 0.0838, 0.1833, 0.8002], ["O", "4e", 0.1421, 0.6031, 0.9018], ["O", "4e", 0.1796, 0.5366, 0.639], ["O", "4e", 0.252, 0.5158, 0.3255], ["O", "4e", 0.2993, 0.1098, 0.9929], ["O", "4e", 0.3863, 0.7483, 0.3359], ["O", "4e", 0.4832, 0.6023, 0.1819]], "relaxed_in": "r²SCAN+U (U = 3 eV on W)", "starting_structure": "a calculated one from the Materials Project"}, "ground_state": {"method": "r²SCAN+U", "program": "dft", "energy_above_hull_meV_per_atom": 0, "magnetic_order": "ferromagnetic", "kind_of_order_is_decided_in_this_method": false}, "notes_on_the_results": {"notes": ["Of the 4.14 that the ions add to the mean permittivity, 0.52 comes from the vibration at 61 cm⁻¹ (kinetic energy 74% Rb and 14% W). The polar vibrations' mean frequency, weighted by what each adds and taken over inverse squares, is 128 cm⁻¹. That leaves out those under 61 cm⁻¹, which together add only 0.04.", "The lowest optical vibration's kinetic energy is 38% Rb, 28% W and 25% O, and the highest one's 60% O and 40% P.", "The structure's symmetry forbids piezoelectricity.", "For comparison, the crystal was relaxed again and calculated wholly in PBEsol, with a U of 6.2 eV on W. Its volume there is 0.5% larger. Its gap on the k-mesh is then 3.14 eV. That gives a mean electronic permittivity of 2.84 and a static one of 7.38, with the lowest vibration at 26 cm⁻¹. That relaxation, and any run in PBEsol with phonons or Berry phases, count in this record's times, but not in its values.", "The remaining notes are on the crystal's structure and ground state.", "The magnetic order is undecided, since the lowest states are too close to rank with confidence.", "The gap depends on the order: in r²SCAN+U and on the same k-points, another state, with opposed spins and no net moment, has a gap that is 0.27 eV wider."]}, "run_times": {"this_property": ["r²SCAN+U finite-difference Γ-point phonons with their ground state (48 atoms, 24 k-points, spin-polarised): 22 min on 16 vCPUs (AMD EPYC).", "r²SCAN+U single point with Berry-phase polarisation, 73 runs (48 atoms, 54 k-points, spin-polarised): 47 s to 3.4 min each on 16 vCPUs, summing to 2.4 h.", "HSE06 single point (48 atoms, 8 k-points, spin-polarised): 12 min on 16 vCPUs (Intel Xeon).", "HSE06 DFPT permittivity and Born charges with their ground state (48 atoms, 8 k-points, further k-points of its own for the field's response, spin-polarised): 22 min on 32 vCPUs (Intel Xeon).", "PBEsol+U single point, 3 runs (48 atoms, spin-polarised): from 11 s to 32 s (both of those: 12 k-points) on 16 vCPUs, summing to 74 s.", "PBEsol+U search for the lowest filling of the orbitals (48 atoms, 4 k-points, spin-polarised, light settings): 8.8 min on 4 vCPUs (Intel Xeon).", "PBEsol+U relaxation (48 atoms, 12 k-points, spin-polarised, 10 steps): 41 s on 16 vCPUs (AMD EPYC).", "PBEsol+U single point with band energies, 3 runs (48 atoms, 72 k-points, spin-polarised): from 27 s (bands at 10 k-points) to 75 s (bands at 63 k-points) on 16 vCPUs (AMD EPYC), summing to 2.4 min.", "PBEsol+U DFPT Γ-point phonons, permittivity and Born charges with their ground state (48 atoms, 12 k-points, further k-points of its own for the field's response, spin-polarised): 12 min on 16 vCPUs (Intel Xeon).", "Together these used 64 vCPU-hours."]}}